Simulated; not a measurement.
{"formula": "Sc4CuAu2Zn", "space_group": "R-3m", "property": "plasma frequency and Fermi velocity", "method": {"name": "r²SCAN", "program": "The DFT code and BoltzTraP2 26.3.1", "known_error": "In our tests on 28 metals, its plasma frequencies missed the measured ones by 13% in the median and were mostly too high, most of all in the magnets Fe and FeSn, at 1.7 and 2.6 times the measured."}, "notes": ["BoltzTraP2 interpolated the bands from 396 irreducible k-points. The sums over the Fermi surface are at 300 K, without spin–orbit coupling. The plasma frequency is Drude's, unscreened. All electrons are taken to have one mean free path λ, which isn't calculated. Correlations that make electrons heavier are left out."], "values": {"plasma_frequency_eV": 4.19, "rms_fermi_velocity_1e5_m_per_s": 4.59, "resistivity_times_mean_free_path_1e-16_ohm_m2": 13.5, "lowest_plasma_frequency_eV": 4.13, "highest_plasma_frequency_eV": 4.23, "resistivity_times_mean_free_path_along_best_axis_1e-16_ohm_m2": 13.4, "resistivity_times_mean_free_path_along_worst_axis_1e-16_ohm_m2": 13.8}, "structure": {"cell": {"a": 4.722, "c": 23.098}, "sites": [["Sc", "6c", 0, 0, 0.1227], ["Sc", "6c", 0, 0, 0.373], ["Cu", "3a", 0, 0, 0], ["Au", "6c", 0, 0, 0.2478], ["Zn", "3b", 0, 0, 0.5]], "relaxed_in": "r²SCAN", "starting_structure": "a calculated one from the Alexandria database"}, "ground_state": {"method": "r²SCAN", "program": "dft", "energy_above_hull_meV_per_atom": 10, "magnetic_order": "none"}, "notes_on_the_results": {"notes": ["The plasma frequency is 4.23 eV in the ab plane and 4.13 along c, with a root mean square of 4.19. On their own k-mesh, these sums have 0.59 states per eV and atom at the Fermi level.", "The resistivity times λ is 13.4 × 10⁻¹⁶ Ω m² in the ab plane and 13.8 along c, with a harmonic mean of 13.5."]}, "run_times": {"this_property": ["r²SCAN single point with band energies, 2 runs (8 atoms, 338 k-points): 21 s (bands at 58 k-points) and 21 s (bands at 144 k-points) on 4 vCPUs (AMD EPYC).", "r²SCAN single point with band energies, 3 runs (8 atoms, 338 k-points): from 16 s to 17 s (both of those: bands at 320 k-points) on 16 vCPUs (AMD EPYC), summing to 50 s.", "BoltzTraP2, band interpolation and Boltzmann transport, 3 runs (8 atoms, 5 bands): from 6 s (144 irreducible k-points) to 7 s (58 irreducible k-points) on 4 vCPUs (AMD EPYC), summing to 19 s.", "Together these used 17 vCPU-minutes."]}}